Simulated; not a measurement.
{"formula": "Ca2Yb(BO3)2", "space_group": "C2/m", "property": "electric field gradients and quadrupole couplings", "method": {"name": "r²SCAN", "program": "dft", "known_error": "In our tests on 74 crystals, 83 quadrupole couplings of various elements lay typically 10% from the measured ones, and within 25% four times in five, though small ones can be far off."}, "notes": ["The gradients are for atoms at rest. Vzz is the tensor's principal value of largest size. A coupling is the size of eQVzz/h, for the isotope's tabulated quadrupole moment Q (Stone, IAEA, INDC(NDS)-0833, 2021). A site's number counts its element's sites in the structure's order.", "Spin–orbit coupling is left out, which can move the gradients at and beside Yb. In our tests it moved some heavy elements' by next to nothing, and Bi's in Bi₂Se₃ by over half.", "The remaining notes are on the crystal's structure and ground state.", "r²SCAN binds trivalent Yb too weakly, by about 0.6 eV for each Yb atom beyond its usual error, and divalent YbCl₂ by 0.4, in our tests against measurement."], "caution": "Some of these results are doubtful; see the notes after them.", "values": {"sites": {"Ca": {"Vzz_1e21_V_per_m2": -0.58, "asymmetry": 0.97, "isotope": "43Ca", "quadrupole_coupling_size_MHz": 0.567, "highest_NQR_line_MHz": 0.109}, "Yb": {"Vzz_1e21_V_per_m2": null}, "B": {"Vzz_1e21_V_per_m2": 2.61, "asymmetry": 0.14, "Vzz_axis": "along c", "isotope": "11B", "quadrupole_coupling_size_MHz": 2.56, "highest_NQR_line_MHz": 1.29}, "O1": {"Vzz_1e21_V_per_m2": -6.19, "asymmetry": 0.51, "isotope": "17O", "quadrupole_coupling_size_MHz": 3.83, "highest_NQR_line_MHz": 1.1}, "O2": {"Vzz_1e21_V_per_m2": -5.22, "asymmetry": 0.83, "isotope": "17O", "quadrupole_coupling_size_MHz": 3.23, "highest_NQR_line_MHz": 0.879}}}, "structure": {"cell": {"a": 8.943, "b": 5.189, "c": 6.276, "beta": 118.79}, "sites": [["Ca", "4i", 0.2024, 0, 0.6751], ["Yb", "2a", 0, 0, 0], ["B", "4i", 0.4606, 0, 0.2546], ["O", "4i", 0.2866, 0, 0.1286], ["O", "8j", 0.0534, 0.2717, 0.3183]], "relaxed_in": "r²SCAN", "starting_structure": "a calculated one from the Alexandria database"}, "ground_state": {"method": "r²SCAN", "program": "dft", "energy_above_hull_meV_per_atom": 90, "magnetic_order": "none"}, "notes_on_the_results": {"notes": ["In 10²¹ V/m², Vzz comes out as +16.6 (asymmetry 0.74) at Yb. That isn't given as a value, since the f shell may be partly filled, and this calculation can't be relied on for which of its orbitals are filled.", "By Löwdin's projections, B's p orbital along the axis of Vzz holds 0.56 electrons, and the two across it 0.65 each on average. These counts move charge from anions to cations, so they compare only between sites with like neighbours, and to about 0.03 electron. In our tests an imbalance of under 0.2 electron followed the gradient poorly.", "At Ca, O1 and O2, a coarser mesh of k-points may change the gradient by up to a quarter, or by 0.04 × 10²¹ V/m² where it is small.", "Where the asymmetry is near 1, Vzz's sign and axis say little.", "The remaining notes are on the crystal's structure and ground state.", "r²SCAN puts ytterbium's filled 4f states too high, which often closes a gap. In that functional the crystal's electrons nearly fill whole bands, so the real one may well be a semiconductor.", "Spin–orbit coupling takes the ground state's density of states at the Fermi level from 0.18 to 0.00 per eV per atom."]}, "run_times": {"this_property": ["r²SCAN single point with electric field gradients, 2 runs (11 atoms): 16 s (720 k-points) and 48 s (1,440 k-points) on 16 vCPUs (Intel Xeon).", "r²SCAN single point (11 atoms, 720 k-points): 15 s on 16 vCPUs (Intel Xeon).", "Together these used 21 vCPU-minutes."]}}